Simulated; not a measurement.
{"material": "amorphous SiO₂/largely crystalline HfO₂ with an oxide layer of 75% V and 25% Ge", "family": "dipole layers between amorphous silica and largely crystalline hafnia", "design": {"dopant": "Ge", "codopant": "V", "share": 75}, "added_cations_1e14_per_cm2": {"Ge": 1.81, "V": 5.44}, "method": "Learned potentials made this structure. NEP89 quenched the two films, and PET-MAD relaxed them, and then, with every mass set to 25 u, melted the middle of the stack at 5000 K, held it at 3200 K for 4.5 ps, cooled it to 1400 K in 9 ps and then to 100 K, and relaxed it. r²SCAN at 500 eV (PAW, Γ point, dipole correction) then relaxed it for up to 12 steps, towards 0.12 eV/Å. Atoms tagged 0 stayed where the potentials put them, and those tagged 2 moved as one body. The undoped stacks' and crystalline oxides' values were calculated beforehand in the DFT code, with the same PAW files. A threshold shift is the vacuum step of a blank, which is the same stack with a layer of HfO₂, less this stack's.", "check_against_measurements": "This method missed its check: for six elements, differences between mean shifts were 0.32 V off, where 0.25 was allowed and predicting no change gives 0.44. That supports a large change's direction, and not its size. The other quantities are unchecked. No measured shift was compared for Ge. No measured shift was compared for V.", "limits": "There is no silicon channel, gate metal or fixed charge, and the layer was put at the interface by hand. The potentials have no explicit long-range electrostatics. PET-MAD's energies favour large dipoles more than r²SCAN's do, so it probably exaggerates differences between layers. The slab's free faces can set its gap. The melt's height is fixed by an assumed volume for each oxide, which the added thickness mostly repeats.", "note": "This is one small glass. Its step scatters from glass to glass by 0.6 to 1.2 V, depending on the layer, so only the mean of many is a prediction. A state's shares are as the DFT code divides it among the atoms, and another division would give other shares.", "zero_of_the_shifts": "The blank only adds HfO₂ to HfO₂, which should shift nothing, yet its vacuum step lies 0.26 ± 0.05 V from that of the stack with no layer, for an unknown cause. So the zero of these shifts is unsure by about that much, and those from the blank were mostly more negative than the measured ones.", "threshold_shift_of_all_cells_V": {"mean": -0.283, "standard_error": 0.065, "cells": 126, "mean_from_the_stack_with_no_layer": -0.012}, "r2SCAN": {"vacuum_step_hafnia_less_silica_eV": -1.549, "slab_gap_eV": 1.957, "highest_filled_state_shares": {"O": 0.95, "Si": 0.0, "Hf": 0.04, "Ge": 0.0, "V": 0.01}, "lowest_empty_state_shares": {"O": 0.27, "Si": 0.0, "Hf": 0.03, "Ge": 0.0, "V": 0.7}, "threshold_shift_V": 0.319, "largest_force_left_eV_per_angstrom": 0.112, "dopants": {"Ge": {"effective_coordination_number": 4.36, "oxygen_bond_angstrom": 1.788, "share_of_its_oxygens_on_Si": 0.11, "share_of_its_oxygens_on_Hf": 0.67}, "V": {"effective_coordination_number": 4.13, "oxygen_bond_angstrom": 1.737, "share_of_its_oxygens_on_Si": 0.21, "share_of_its_oxygens_on_Hf": 0.62}}, "Si_O_Si_bridges": 43, "oxygens_on_one_Si": 10, "O_O_bonds": 0}, "structure_from_the_learned_potentials": {"cell_angstrom": [10.5, 10.5, 30.0], "elements": "O Si O O Si Si O O O O O Si O Si O Si O O Si O O O O Si Si O Si O Si O Si O O O Si Si O O Si O O O Si O Si O Si Si Si O O O Si Si O O O Si O O O O O O O Si O O O O O O O O O Hf Hf O O O O O O O O Hf O O O O O O O Hf O O O O O O Hf Hf O O O O Hf O Hf Hf O O O Hf Hf O O O O Hf O O O Hf O Hf O O O Hf Hf Hf O Hf O Hf O Hf Hf Hf Hf O O Hf O O O O Ge O O Ge V O O O O O O V O O O V O O O V O V V", "tags": "100000110010011000101101101111001010101110010001001100001110001000001010212211122222122112221212211112211111122111121221112122222222221111221111111111111111111111111111111", "positions_angstrom": [[8.378, 9.515, 9.81], [5.124, 1.172, 6.412], [5.323, 3.706, 8.75], [8.865, 1.651, 6.115], [7.66, 2.62, 6.634], [10.136, 1.412, 7.086], [9.301, 2.201, 10.705], [3.911, 0.406, 10.611], [8.237, 4.099, 6.382], [4.528, 6.225, 8.756], [0.229, 8.262, 12.355], [8.641, 9.618, 8.242], [7.549, 8.554, 5.391], [2.151, 0.12, 14.648], [2.278, 3.721, 12.334], [0.167, 6.698, 8.776], [8.772, 8.165, 7.54], [3.753, 8.69, 9.218], [2.935, 10.045, 9.644], [9.89, 0.076, 7.964], [8.195, 7.318, 15.171], [5.194, 1.037, 12.926], [0.75, 8.021, 7.98], [9.59, 7.294, 11.778], [0.906, 9.676, 12.005], [2.434, 0.303, 8.276], [7.225, 8.774, 10.691], [8.095, 7.929, 11.741], [1.93, 3.656, 10.743], [3.212, 4.316, 10.074], [5.025, 7.752, 8.801], [9.002, 6.321, 5.572], [6.083, 1.791, 10.476], [10.246, 2.674, 8.114], [9.422, 1.641, 12.248], [6.013, 2.256, 8.947], [8.752, 4.602, 14.877], [3.163, 4.462, 7.353], [10.478, 2.757, 9.744], [0.418, 4.224, 10.386], [6.253, 9.823, 11.382], [3.552, 1.296, 6.032], [1.809, 5.321, 7.051], [1.933, 9.947, 13.21], [9.44, 5.14, 6.6], [1.423, 5.681, 8.604], [2.34, 0.419, 6.666], [8.334, 5.986, 14.164], [8.935, 7.883, 5.932], [7.305, 10.165, 7.518], [1.646, 9.645, 10.563], [5.188, 3.215, 18.69], [4.047, 4.688, 8.745], [1.264, 8.144, 6.431], [5.156, 1.198, 8.05], [0.493, 4.634, 6.33], [6.285, 7.81, 9.806], [5.322, 0.654, 11.39], [10.218, 0.259, 12.095], [9.471, 5.82, 8.078], [0.996, 1.225, 6.261], [10.416, 8.448, 5.528], [9.385, 6.151, 12.923], [2.024, 6.709, 6.184], [6.22, 2.295, 5.922], [6.49, 9.203, 6.47], [7.465, 2.416, 8.238], [5.609, 8.139, 7.325], [10.134, 6.959, 10.277], [2.268, 9.375, 6.144], [1.488, 2.16, 10.176], [5.518, 10.246, 5.735], [4.571, 5.02, 24.559], [5.349, 6.191, 18.639], [7.055, 10.268, 22.792], [8.53, 3.269, 24.178], [9.687, 6.91, 20.452], [5.984, 8.509, 20.787], [5.481, 7.983, 16.325], [1.805, 3.266, 22.793], [4.573, 8.518, 24.556], [7.052, 3.27, 22.796], [9.778, 3.277, 22.591], [4.573, 1.518, 24.556], [8.599, 8.566, 20.236], [5.94, 5.02, 23.086], [4.53, 10.271, 22.599], [3.208, 1.46, 20.297], [4.943, 1.237, 16.547], [1.805, 6.765, 22.795], [2.131, 1.514, 24.606], [9.825, 1.521, 24.545], [7.885, 2.001, 15.76], [0.692, 5.016, 23.078], [2.804, 6.496, 19.881], [7.385, 8.52, 24.607], [2.13, 5.013, 24.608], [0.283, 1.507, 21.062], [0.573, 8.578, 20.926], [2.77, 10.233, 18.226], [4.265, 6.169, 16.897], [0.695, 8.515, 23.076], [4.527, 6.771, 22.6], [5.516, 4.979, 20.904], [5.669, 1.484, 21.018], [2.397, 1.741, 14.275], [9.813, 10.363, 20.264], [0.344, 5.029, 20.875], [4.706, 6.879, 20.439], [0.695, 1.515, 23.075], [7.386, 1.518, 24.606], [2.655, 4.049, 20.211], [8.016, 1.5, 12.978], [4.413, 3.01, 20.572], [4.378, 10.433, 20.462], [2.131, 8.517, 24.606], [0.553, 6.807, 18.978], [7.054, 6.768, 22.796], [1.808, 10.266, 22.79], [1.896, 8.387, 19.143], [10.074, 1.611, 18.771], [7.933, 0.329, 19.764], [9.824, 5.021, 24.552], [1.029, 0.888, 17.607], [9.825, 8.517, 24.547], [8.531, 6.767, 24.18], [4.525, 3.274, 22.601], [9.778, 6.77, 22.591], [7.383, 5.018, 24.609], [3.276, 3.265, 24.185], [8.531, 10.267, 24.176], [5.942, 1.518, 23.085], [9.781, 10.269, 22.591], [3.278, 10.265, 24.182], [8.008, 3.332, 20.195], [9.908, 3.121, 20.191], [0.372, 9.705, 18.628], [4.271, 9.628, 17.026], [3.277, 6.765, 24.185], [5.943, 8.519, 23.084], [6.987, 4.609, 19.075], [4.245, 3.902, 16.321], [0.116, 5.697, 16.47], [6.583, 1.432, 14.36], [2.5, 2.325, 17.508], [5.841, 3.316, 14.308], [8.17, 4.13, 17.611], [1.673, 4.251, 14.96], [8.751, 3.404, 16.173], [5.49, 9.913, 18.76], [0.474, 4.113, 18.583], [7.136, 9.314, 19.426], [1.504, 3.098, 13.756], [2.478, 5.205, 17.637], [7.627, 8.71, 17.709], [10.478, 2.938, 16.381], [4.208, 5.874, 14.798], [3.448, 9.949, 15.283], [3.242, 7.844, 17.53], [1.001, 4.444, 16.761], [0.956, 0.179, 15.742], [3.394, 8.689, 20.494], [10.426, 2.631, 13.179], [4.202, 2.589, 17.284], [6.211, 5.384, 16.258], [6.928, 9.909, 15.284], [8.095, 6.036, 19.773], [1.679, 5.17, 19.464], [6.795, 5.815, 13.619], [5.675, 4.989, 14.714], [7.147, 8.45, 16.074]]}, "structure_after_r2SCAN": {"cell_angstrom": [10.5, 10.5, 30.0], "elements": "O Si O O Si Si O O O O O Si O Si O Si O O Si O O O O Si Si O Si O Si O Si O O O Si Si O O Si O O O Si O Si O Si Si Si O O O Si Si O O O Si O O O O O O O Si O O O O O O O O O Hf Hf O O O O O O O O Hf O O O O O O O Hf O O O O O O Hf Hf O O O O Hf O Hf Hf O O O Hf Hf O O O O Hf O O O Hf O Hf O O O Hf Hf Hf O Hf O Hf O Hf Hf Hf Hf O O Hf O O O O Ge O O Ge V O O O O O O V O O O V O O O V O V V", "tags": "100000110010011000101101101111001010101110010001001100001110001000001010212211122222122112221212211112211111122111121221112122222222221111221111111111111111111111111111111", "positions_angstrom": [[8.378, 9.513, 9.809], [5.124, 1.172, 6.412], [5.323, 3.706, 8.75], [8.865, 1.651, 6.115], [7.66, 2.62, 6.634], [10.136, 1.412, 7.086], [9.297, 2.208, 10.69], [3.905, 0.399, 10.61], [8.237, 4.099, 6.382], [4.528, 6.225, 8.756], [0.26, 8.287, 12.358], [8.641, 9.618, 8.242], [7.549, 8.554, 5.391], [2.292, 0.136, 14.534], [2.289, 3.67, 12.293], [0.167, 6.698, 8.776], [8.772, 8.165, 7.54], [3.753, 8.69, 9.218], [2.938, 10.042, 9.633], [9.89, 0.076, 7.964], [8.325, 7.268, 14.953], [5.179, 1.011, 12.919], [0.75, 8.021, 7.98], [9.634, 7.329, 11.745], [0.93, 9.691, 11.96], [2.434, 0.303, 8.276], [7.233, 8.767, 10.693], [8.128, 7.941, 11.746], [1.926, 3.642, 10.706], [3.21, 4.317, 10.068], [5.025, 7.752, 8.801], [9.002, 6.321, 5.572], [6.077, 1.785, 10.474], [10.246, 2.674, 8.114], [9.435, 1.633, 12.223], [6.013, 2.256, 8.947], [8.814, 4.53, 14.655], [3.163, 4.462, 7.353], [10.472, 2.759, 9.735], [0.42, 4.226, 10.371], [6.257, 9.815, 11.379], [3.552, 1.296, 6.032], [1.809, 5.321, 7.051], [2.016, 9.992, 13.101], [9.44, 5.14, 6.6], [1.423, 5.681, 8.604], [2.34, 0.419, 6.666], [8.424, 5.922, 13.969], [8.935, 7.883, 5.932], [7.305, 10.165, 7.518], [1.632, 9.631, 10.511], [5.452, 3.12, 18.506], [4.047, 4.688, 8.745], [1.264, 8.144, 6.431], [5.156, 1.198, 8.05], [0.493, 4.634, 6.33], [6.288, 7.804, 9.81], [5.322, 0.64, 11.378], [10.24, 0.26, 12.054], [9.471, 5.82, 8.078], [0.996, 1.225, 6.261], [10.416, 8.448, 5.528], [9.509, 6.095, 12.777], [2.024, 6.709, 6.184], [6.22, 2.295, 5.922], [6.49, 9.203, 6.47], [7.465, 2.416, 8.238], [5.609, 8.139, 7.325], [10.15, 7.015, 10.249], [2.268, 9.375, 6.144], [1.482, 2.153, 10.145], [5.518, 10.246, 5.735], [4.9, 4.983, 24.348], [5.572, 6.114, 18.424], [7.384, 10.232, 22.58], [8.859, 3.232, 23.967], [9.981, 6.882, 20.256], [6.29, 8.47, 20.554], [5.675, 7.944, 16.149], [2.135, 3.229, 22.582], [4.902, 8.481, 24.345], [7.382, 3.233, 22.585], [10.107, 3.241, 22.38], [4.903, 1.482, 24.345], [8.895, 8.539, 20.049], [6.27, 4.983, 22.875], [4.86, 10.234, 22.388], [3.471, 1.413, 20.175], [5.18, 1.259, 16.256], [2.135, 6.729, 22.584], [2.46, 1.477, 24.395], [10.154, 1.484, 24.334], [7.98, 1.961, 15.665], [1.021, 4.979, 22.867], [3.087, 6.465, 19.677], [7.714, 8.483, 24.396], [2.459, 4.977, 24.397], [0.609, 1.461, 20.854], [0.879, 8.548, 20.734], [3.074, 10.229, 18.106], [4.454, 6.159, 16.688], [1.024, 8.478, 22.864], [4.856, 6.734, 22.389], [5.821, 4.932, 20.702], [5.96, 1.451, 20.796], [2.486, 1.775, 14.239], [10.088, 10.334, 20.085], [0.67, 5.01, 20.666], [4.994, 6.843, 20.225], [1.025, 1.478, 22.864], [7.715, 1.481, 24.395], [2.939, 4.012, 19.893], [8.026, 1.465, 12.927], [4.661, 2.964, 20.389], [4.68, 10.402, 20.251], [2.46, 8.48, 24.395], [0.832, 6.804, 18.775], [7.384, 6.732, 22.585], [2.137, 10.23, 22.579], [2.186, 8.37, 18.98], [10.352, 1.606, 18.593], [8.227, 0.287, 19.503], [10.153, 4.984, 24.341], [1.31, 0.86, 17.488], [10.155, 8.48, 24.336], [8.86, 6.73, 23.968], [4.855, 3.237, 22.39], [10.107, 6.733, 22.38], [7.713, 4.982, 24.398], [3.605, 3.228, 23.974], [8.861, 10.23, 23.965], [6.272, 1.481, 22.873], [10.11, 10.233, 22.38], [3.607, 10.228, 23.971], [8.334, 3.292, 19.997], [10.229, 3.101, 20.028], [0.66, 9.681, 18.462], [4.514, 9.611, 16.829], [3.607, 6.728, 23.974], [6.273, 8.482, 22.873], [7.262, 4.578, 18.953], [4.441, 3.949, 16.212], [0.122, 5.726, 16.309], [6.59, 1.422, 14.324], [2.783, 2.298, 17.376], [5.914, 3.316, 14.145], [8.295, 4.177, 17.377], [1.809, 4.339, 14.831], [8.859, 3.374, 15.976], [5.772, 9.891, 18.531], [0.656, 4.116, 18.376], [7.423, 9.268, 19.211], [1.535, 3.1, 13.73], [2.602, 5.253, 17.396], [7.866, 8.567, 17.54], [10.61, 2.983, 16.144], [4.31, 5.89, 14.611], [3.601, 9.953, 15.137], [3.476, 7.85, 17.342], [1.056, 4.505, 16.579], [1.119, 0.149, 15.649], [3.716, 8.639, 20.312], [10.458, 2.606, 13.158], [4.458, 2.589, 17.101], [6.388, 5.417, 15.95], [7.082, 9.871, 15.19], [8.381, 6.008, 19.605], [1.949, 5.168, 19.202], [6.908, 5.793, 13.348], [5.78, 5.005, 14.451], [7.342, 8.389, 15.906]]}, "run_times": ["melt and quench of 2 cells with the learned potential PET-MAD, 64 runs (171 atoms): 2,425 to 5,981 s each on 4 vCPUs (AMD EPYC, Intel Xeon).", "r²SCAN relaxation, 128 runs (171 atoms): 120 to 1,253 s each on 16 vCPUs (AMD EPYC, Intel Xeon).", "HSE06 single point, 4 runs (171 atoms): 640 to 1,909 s each on 16 vCPUs (AMD EPYC, Intel Xeon)."]}